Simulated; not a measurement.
{"property": "how strain changes a hop's barrier", "host": "rutile SnO2", "formula": "SnO2", "defect": "an interstitial Li", "symbol": "Li_i", "method": "Plane-wave PAW DFT, in a supercell of 120 sites with one k-point away from Γ, Gaussian smearing of 0.01 eV and no symmetry, at 0 K and without vibrations, dispersion or spin–orbit coupling. The starts are the lowest form and the highest saddle of the lowest path for long-range travel that a search with elastic bands had found in r²SCAN, without strain and with an older build. r²SCAN relaxed the atoms to 0.005 eV/Å without strain, and to 0.01 at each strain of the series. The saddle, to twice those forces, came from a minimum-mode search that tested its curvature and order once but not its ends, and was mostly followed by relaxations across that mode and our own Newton steps along it. HSE06 and PBEsol each moved the atoms again, without strain. Each method has its own lattice and elastic constants, and its cutoff's middle is 570 eV in r²SCAN, 510 eV in HSE06 and 510 eV in PBEsol. Each relaxed cell was searched for lower electronic states. A strained one starts from the unstrained structure and magnetic order, so another form may come lower under strain. Dipoles come from the stress less the perfect supercell's, averaged over the defect's own symmetry. Charged formation energies have Kumagai and Oba's correction, with r²SCAN's static permittivity and its slope in the strain. Their dipoles take the band edge's own slope, in place of the program's estimated offset. A barrier is a plain difference of energies.", "known_error": "This kind missed its check against measurements. The main methods missed five measured migration volumes, all small, by 93% of their mean size on average. Only one was in a host with a gap, germanium, where r²SCAN has the right sign but over twice the size. No saddle's anisotropy was checked. A migration volume can depend on the supercell's size, mostly in oxides and Ge. In r²SCAN a larger supercell changed 13 of 77 migration volumes by over 10% and 0.5 Å³, with a median of 19% among those. Ten of them were among the 32 in oxides, and two among the five in Ge.", "definitions": "Strain and stress are positive in tension. The conventional cell's a lies along x and its b in the plane of x and y, and tensors are listed as xx, yy, zz, yz, xz and xy. The elastic dipole is minus the formation energy's slope in the strain, with the atoms' chemical potentials fixed. The relaxation volume is that energy's slope in the pressure, where 1 Å³ is 6.24 meV/GPa. It's the crystal's change of volume at a fixed number of sites. An atom's listed neighbours are only its nearest, and may leave out bonds that are over about a tenth longer. A charged defect's values depend on where its electrons go, and have the Fermi level tied to the valence band's top unless they name the conduction band. Where a strain splits either edge, dipoles and slopes take its mean. The barrier is the saddle's energy over the lowest form's, which needn't lie beside it, and leaves out the defect's formation. The migration dipole is the saddle's less the mean over the lowest form's orientations, and a positive migration volume means that pressure raises the barrier. Under biaxial strain the crystal is a film on the named plane with a free face, and under uniaxial stress a bar along the named direction with free sides, both by linear elasticity. Slopes are for the printed orientation under each equivalent plane or direction. The series takes at each sign the one that lowers the energy most, as if the defect could turn, and does so for the form and the saddle separately, so it gives the easiest copy of this hop, which needn't be enough for long-range travel. The barrier's slopes hold only while a strain splits the lowest form's orientations by less than kT.", "notes": ["This charge needn't be the stable one at a given Fermi level.", "Without strain, one such path runs only along one line, or any equivalent one, and the search found none as low that spreads further."], "host_crystal": {"space_group": "P4_2/mnm", "a_b_c_Å": {"r²SCAN": [4.76, 4.76, 3.201], "HSE06": [4.755, 4.755, 3.188], "PBEsol": [4.769, 4.769, 3.212]}, "volume_per_atom_Å3": {"r²SCAN": 12.08, "HSE06": 12.01, "PBEsol": 12.18}, "bulk_modulus_GPa": {"r²SCAN": 203, "HSE06": 206, "PBEsol": 187}, "elastic_constants_in_r²SCAN_GPa": {"C11": 255, "C12": 174, "C13": 152, "C33": 437, "C44": 100, "C66": 205}, "band_gap_eV": {"r²SCAN": 1.78, "HSE06": 2.94, "PBEsol": 0.92}, "gap_under_pressure_meV_per_GPa": {"r²SCAN": 53.5, "HSE06": 55.0, "PBEsol": 53.6}}, "lowest_form": {"charge": 1, "net_spin_μB": 0, "structure_in_r²SCAN": {"point_group_within_0.1_Å": "-4", "in_words": "One Li lies between the sites, with 4 O at 1.85 Å and 4 Sn at 2.64 Å.", "nearest_atoms_Å": ["Li 0.00 0.00 0.00", "O -0.91 -1.42 -0.76", "O 1.42 -0.91 0.76", "O -1.42 0.91 0.76", "O 0.91 1.42 -0.76", "Sn -0.02 2.51 0.82", "Sn -2.51 -0.02 -0.82", "Sn 0.02 -2.51 0.82", "Sn 2.51 0.02 -0.82"]}, "Bader_charges_and_volumes_in_r²SCAN": "Li +0.87 e and 2.5 Å³; the perfect host's O -1.31 e and 13.2 Å³; the perfect host's Sn +2.63 e and 9.9 Å³", "elastic_dipole_eV": {"r²SCAN": [6.1, 6.1, 2.1, 0.0, 0.0, 0.0], "HSE06": [6.1, 6.1, 2.0, 0.0, 0.0, 0.0], "PBEsol": [5.7, 5.7, 2.1, 0.0, 0.0, 0.0]}, "relaxation_volume_Å3": {"r²SCAN": 4.2, "HSE06": 4.2, "PBEsol": 4.4}, "relaxation_volume_with_the_Fermi_level_at_the_conduction_band_Å3": {"r²SCAN": 12.8, "HSE06": 13.0, "PBEsol": 13.0}}, "saddle": {"charge": 1, "net_spin_μB": 0, "structure_in_r²SCAN": {"point_group_within_0.1_Å": "2/m", "in_words": "One Li lies between the sites, with 2 O at 1.81 Å and 2 Sn at 2.56 Å.", "nearest_atoms_Å": ["Li 0.00 0.00 0.00", "O -1.00 -1.51 0.00", "O 1.00 1.51 0.00", "Sn 2.56 0.04 0.00", "Sn -2.56 -0.04 0.00"]}, "Bader_charges_and_volumes_in_r²SCAN": "Li +0.88 e and 2.6 Å³", "elastic_dipole_eV": {"r²SCAN": [4.3, 6.8, 0.2, 0.0, 0.0, 1.3], "HSE06": [4.6, 6.7, 0.1, 0.0, 0.0, 1.2], "PBEsol": [3.8, 6.4, 0.1, 0.0, 0.0, 1.1]}, "relaxation_volume_Å3": {"r²SCAN": 3.6, "HSE06": 3.7, "PBEsol": 3.7}, "relaxation_volume_with_the_Fermi_level_at_the_conduction_band_Å3": {"r²SCAN": 12.2, "HSE06": 12.5, "PBEsol": 12.3}}, "hop": {"largest_moves_between_its_ends": "Li by (0.0, 0.0, -1.6) Å", "barrier_eV": {"r²SCAN": 0.13, "HSE06": 0.14, "PBEsol": 0.11}, "migration_dipole_eV": {"r²SCAN": [-1.8, 0.7, -2.0, 0.0, 0.0, 1.3], "HSE06": [-1.6, 0.6, -1.9, 0.0, 0.0, 1.2], "PBEsol": [-1.9, 0.7, -1.9, 0.0, 0.0, 1.1]}, "migration_volume_Å3": {"r²SCAN": -0.6, "HSE06": -0.6, "PBEsol": -0.7}, "slopes_of_the_barrier": {"meV_per_%_of_biaxial_strain": {"(0 0 1)": {"r²SCAN": -3, "HSE06": -4, "PBEsol": -2}}, "meV_per_%_of_strain_under_uniaxial_stress": {"[1 0 0]": {"r²SCAN": 20, "HSE06": 16, "PBEsol": 20}, "[0 1 0]": {"r²SCAN": -21, "HSE06": -18, "PBEsol": -21}}}, "classical_rates_with_an_assumed_prefactor_of_1e13_per_s": {"at_400_°C": "A method's barrier is under 3 kT, so such a rate doesn't apply."}}, "agreement_of_the_methods": "Each of the defect's volumes and slopes has 3 methods. Of the 7 that aren't close to zero, they agree on every sign, and their range is a median 4% of the largest size.", "series_in_r²SCAN": {"hydrostatic_pressure": {"volume_change_%": [-1.5, 0.0, 1.5], "pressure_GPa": [3.18, 0.0, -2.92], "lowest_form": {"mean_distance_from_Li_to_its_4_nearest_O_Å": [1.841, 1.849, 1.858]}, "saddle": {"mean_distance_from_Li_to_its_2_nearest_O_Å": [1.808, 1.81, 1.813]}, "barrier_eV": [0.114, 0.127, 0.138]}, "biaxial_strain_on_(0 0 1)": {"strain_%": [-2.0, -1.0, 0.0, 1.0, 2.0], "stress_GPa": [-6.9, -3.34, 0.0, 3.11, 6.0], "volume_change_per_unit_strain": 1.31, "lowest_form": {"mean_distance_from_Li_to_its_4_nearest_O_Å": [1.83, 1.84, 1.849, 1.86, 1.871]}, "saddle": {"mean_distance_from_Li_to_its_2_nearest_O_Å": [1.8, 1.805, 1.81, 1.816, 1.824]}, "barrier_eV": [0.129, 0.129, 0.127, 0.123, 0.118]}, "uniaxial_stress_along_[1 0 0]_unless_another_is_named": {"strain_%": [-1.0, 0.0, 1.0], "stress_GPa": [-1.27, 0.0, 1.29], "volume_change_per_unit_strain": 0.26, "lowest_form": {"mean_distance_from_Li_to_its_4_nearest_O_Å": [1.848, 1.849, 1.852]}, "saddle": {"direction": ["[1 0 0]", null, "[0 1 0]"], "mean_distance_from_Li_to_its_2_nearest_O_Å": [1.816, 1.81, 1.819]}, "barrier_eV": [0.108, 0.127, 0.107]}}, "run_times": ["r²SCAN relaxation and search for lower states of the perfect supercell, in the DFT code (120 atoms): 69 s on 8 vCPUs (AMD EPYC).", "r²SCAN relaxation and search for lower states, in the DFT code (121 atoms): 102 s on 8 vCPUs (AMD EPYC).", "r²SCAN relaxations and searches for lower states under strain of the perfect supercell, in the DFT code, 4 runs (120 atoms): 148 to 257 s each on 8 vCPUs (AMD EPYC, Intel Xeon).", "r²SCAN relaxations and searches for lower states under strain, in the DFT code (121 atoms): 1,288 s on 8 vCPUs (Intel Xeon).", "r²SCAN saddle search and search for lower states, in the DFT code (121 atoms): 383 s on 8 vCPUs (AMD EPYC).", "r²SCAN saddle searches and searches for lower states under strain, in the DFT code (121 atoms): 548 s on 8 vCPUs (AMD EPYC).", "HSE06 relaxation and search for lower states of the perfect supercell, in the DFT code (120 atoms): 27 s on one H200.", "HSE06 relaxation and search for lower states, in the DFT code (121 atoms): 21 s on one H200.", "HSE06 saddle search and search for lower states, in the DFT code (121 atoms): 22 s on one H200.", "PBEsol relaxation and search for lower states of the perfect supercell, in the DFT code (120 atoms): 44 s on 8 vCPUs (AMD EPYC).", "PBEsol relaxation and search for lower states, in the DFT code (121 atoms): 45 s on 8 vCPUs (AMD EPYC).", "PBEsol saddle search and search for lower states, in the DFT code (121 atoms): 110 s on 8 vCPUs (Intel Xeon)."]}